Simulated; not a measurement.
{"formula": "Ca2Pd3As2", "space_group": "C2/m", "property": "plasma frequency and Fermi velocity", "method": {"name": "r²SCAN", "program": "The DFT code and BoltzTraP2 26.3.1", "known_error": "In our tests on 28 metals, its plasma frequencies missed the measured ones by 13% in the median and were mostly too high, most of all in the magnets Fe and FeSn, at 1.7 and 2.6 times the measured."}, "notes": ["BoltzTraP2 interpolated the bands from 396 irreducible k-points. The sums over the Fermi surface are at 300 K, without spin–orbit coupling. The plasma frequency is Drude's, unscreened. All electrons are taken to have one mean free path λ, which isn't calculated. Correlations that make electrons heavier are left out."], "values": {"plasma_frequency_eV": 3.38, "rms_fermi_velocity_1e5_m_per_s": 4.36, "resistivity_times_mean_free_path_1e-16_ohm_m2": 19.9, "lowest_plasma_frequency_eV": 2.11, "highest_plasma_frequency_eV": 3.94, "resistivity_times_mean_free_path_along_best_axis_1e-16_ohm_m2": 15.2, "resistivity_times_mean_free_path_along_worst_axis_1e-16_ohm_m2": 41.5}, "structure": {"cell": {"a": 10.23, "b": 4.123, "c": 6.93, "beta": 113.18}, "sites": [["Ca", "4i", 0.3685, 0, 0.2356], ["Pd", "2a", 0, 0, 0], ["Pd", "4i", 0.132, 0, 0.4353], ["As", "4i", 0.3473, 0, 0.7811]], "relaxed_in": "r²SCAN", "starting_structure": "a calculated one from the Alexandria database"}, "ground_state": {"method": "r²SCAN", "program": "dft", "energy_above_hull_meV_per_atom": 81, "magnetic_order": "none"}, "notes_on_the_results": {"notes": ["The plasma frequency is 3.94 eV along b, 3.79 at 15° from [101] and 2.11 at 9° from [10−1], with a root mean square of 3.38. On their own k-mesh, these sums have 0.44 states per eV and atom at the Fermi level.", "The resistivity times λ is 15.2 × 10⁻¹⁶ Ω m² along b, 16.5 at 16° from [101] and 41.5 at 8° from [10−1], with a harmonic mean of 19.9."]}, "run_times": {"this_property": ["r²SCAN single point with band energies, 3 runs (7 atoms, 384 k-points): from 9 s (bands at 320 k-points) to 11 s (bands at 144 k-points) on 16 vCPUs (AMD EPYC), summing to 30 s.", "BoltzTraP2, band interpolation and Boltzmann transport, 2 runs (7 atoms, 4 bands): 4 s (144 irreducible k-points) and 5 s (396 irreducible k-points) on 4 vCPUs (AMD EPYC).", "Together these used 8.6 vCPU-minutes."]}}